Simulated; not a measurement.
{"formula": "C16H19BrFeO3", "space_group": "P2_1", "property": "refractive index and optical absorption", "method": {"name": "r²SCAN+rVV10 by independent particles, moved to HSE06's gap, without excitons, local fields, phonons or spin–orbit coupling", "program": "dft"}, "notes": ["The onsets rest on HSE06's gap, which is too narrow in such crystals, and leave out excitons, which lower a real edge and so take back much of that error, or reverse it. In our two tests, that gap lay 0.3 and 0.4 eV above the measured edge of absorption.", "Coordinates of k are in the reciprocal axes of the conventional cell.", "The remaining notes are on the crystal's structure and ground state.", "In a crystal of molecules, the gap in r²SCAN+rVV10 was typically 35 to 45% narrower than by G₀W₀ in our tests."], "caution": "Some of these results are doubtful; see the notes after them.", "values": {"refractive_index_at_long_wavelengths": 1.69, "electronic_permittivity": 2.86, "refractive_index_at_589_nm": 1.71, "refractive_index_at_589_nm_by_polarisation": {"at 25° from c": 1.68, "at 28° from a": 1.72, "along b": 1.74}, "birefringence_at_long_wavelengths": 0.058, "birefringence_at_589_nm": 0.068, "abbe_number": 44, "onset_of_direct_absorption_at_1_per_μm_eV": 4.99, "onset_above_band_gap_eV": 0.02, "onset_of_direct_absorption_at_10_per_μm_eV": 6.39, "direct_absorption_at_589_nm_per_μm": 0, "efficiency_of_an_ideal_solar_cell_0.5_μm_thick_by_direct_absorption_percent": 0.0}, "structure": {"cell": {"a": 9.029, "b": 8.546, "c": 9.646, "beta": 93.53}, "sites": [["Fe", "2a", 0.2436, -0.0038, 0.0924], ["H", "2a", 0.0334, 0.4964, 0.4686], ["H", "2a", 0.0553, 0.5623, 0.969], ["H", "2a", 0.0797, 0.8402, 0.3732], ["H", "2a", 0.1128, 0.979, 0.8212], ["H", "2a", 0.1188, 0.2109, 0.5124], ["H", "2a", 0.1494, 0.651, 0.5331], ["H", "2a", 0.1778, 0.2392, 0.2658], ["H", "2a", 0.2452, 0.3076, 0.0054], ["H", "2a", 0.2963, 0.7447, 0.9151], ["H", "2a", 0.2921, 0.4125, 0.4514], ["H", "2a", 0.3356, 0.4603, 0.6283], ["H", "2a", 0.3605, 0.0076, 0.3619], ["H", "2a", 0.3298, 0.7645, 0.6578], ["H", "2a", 0.3765, 0.1691, 0.7245], ["H", "2a", 0.4045, 0.1611, 0.544], ["H", "2a", 0.431, 0.9061, 0.7603], ["H", "2a", 0.4678, 0.8803, 0.5824], ["H", "2a", 0.4716, 0.1202, 0.9397], ["H", "2a", 0.4577, 0.4348, 0.8423], ["C", "2a", 0.0008, 0.3771, 0.7114], ["C", "2a", 0.0249, 0.9687, 0.0328], ["C", "2a", 0.067, 0.8763, 0.1521], ["C", "2a", 0.1141, 0.9244, 0.9224], ["C", "2a", 0.1168, 0.5303, 0.5512], ["C", "2a", 0.1832, 0.7751, 0.1128], ["C", "2a", 0.1954, 0.2575, 0.5955], ["C", "2a", 0.2129, 0.8034, 0.9714], ["C", "2a", 0.2477, 0.4189, 0.5541], ["C", "2a", 0.2687, 0.1897, 0.2126], ["C", "2a", 0.3037, 0.2254, 0.074], ["C", "2a", 0.3218, 0.1443, 0.6219], ["C", "2a", 0.3653, 0.0667, 0.2631], ["C", "2a", 0.3802, 0.8802, 0.6566], ["C", "2a", 0.4215, 0.1249, 0.0384], ["C", "2a", 0.46, 0.0268, 0.1549], ["O", "2a", 0.051, 0.5286, 0.6822], ["O", "2a", 0.1196, 0.268, 0.7214], ["O", "2a", 0.2673, 0.9891, 0.617], ["Br", "2a", 0.2744, 0.6194, 0.2282]], "relaxed_in": "r²SCAN+rVV10", "starting_structure": "a measured one from the Crystallography Open Database"}, "ground_state": {"method": "r²SCAN+rVV10", "program": "dft", "energy_above_hull_meV_per_atom": 242, "magnetic_order": "none"}, "notes_on_the_results": {"notes": ["The shift to HSE06's gap, of 1.76 eV, is probably set by d or f levels. It would then be false for the other transitions, and this spectrum far from the real one.", "Every transition is moved up by 1.76 eV, which makes the least direct gap 4.99 eV, as in HSE06. That is also its band gap, to within 0.02 eV.", "The transition across r²SCAN+rVV10's least direct gap, at the zone-boundary point k = (0, 0, 0.5), is forbidden or nearly so: its Kane energy 2|p|²/m is under 0.01 eV. The first transition at that point whose mean Kane energy is 1 eV or more lies 1.59 eV higher.", "Some polarisation reaches 1 per μm at 4.99 eV, but from 5.20 to 5.37 eV none does, and only at 5.70 eV do they all. The first polarisation lies along b and the last at 34° from c, 90° apart. In between, the strongest absorption falls back to 0.00 per μm, at 5.32 eV.", "Up to 12 eV, the mean ε₂, smoothed by 0.1 eV, has peaks of 3.1 at 6.6 eV, 3.2 at 7.0 eV, 3.1 at 8.9 eV and 2.1 at 11.1 eV.", "A weaker band lies below the main absorption, and the onset at 1 per μm may be either's.", "If this gap lies between the filled and the empty d levels of Fe, HSE06 may overstate it, since in pyrite it sets such levels over 1 eV farther apart than GW does (Zhang and Jiang, 2021, Front. Chem. 9, 747972). The onsets would then be too high, and the index too low.", "The remaining notes are on the crystal's structure and ground state.", "Its volume ends 7% smaller than in the measured structure from which it began. The calculation leaves out thermal and zero-point expansion."], "on_the_method": {"known_error": "In our test on pyrite, in which so large a shift was set by d levels, this method put the edge of absorption over 1 eV too high."}}, "run_times": {"this_property": ["HSE06 single point with band energies (80 atoms, 8 k-points, bands at 6 k-points): 45 s on 32 vCPUs (Intel Xeon).", "r²SCAN+rVV10 single point with independent-particle optics (80 atoms, 24 k-points, 12-point k-mesh for the optics, 319 bands, k·p interpolation between the k-points): 42 s on 16 vCPUs (AMD EPYC).", "r²SCAN+rVV10 single point with independent-particle optics (80 atoms, 24 k-points, 1 k-point for the optics, 120 empty bands): 90 s on 16 vCPUs (Intel Xeon).", "Together these used 59 vCPU-minutes."]}}